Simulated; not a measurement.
{"material": "A free film of β (C2/m) Ga2O3 with (100) faces, 6 layers of cations thick, in a 2×1 cell, at its crystal's own lattice, with 2 × (O replaced by 2 F) on each face of the cell", "series": ["A free film of β (C2/m) Ga2O3 with (100) faces, 6 layers of cations thick, in a 2×1 cell, at its crystal's own lattice, with both faces ended alike. What changes is the ending.", "A free film of β (C2/m) Ga2O3 with (100) faces, 6 layers of cations thick, in a 2×1 cell, at its crystal's own lattice, with n × (O replaced by 2 F) on each face of the cell. What changes is the number n."], "method": "Plane-wave PAW DFT in VASP 6.6.1, with static nuclei and a 600 eV cutoff, on a neutral periodic film of Ga24O32F8 with 14 Å of vacuum and a dipole correction. It was cut from the crystal's r²SCAN+rVV10 structure (indexed on a cell of 12.246, 3.042 and 5.813 Å at 90.0°, 103.8° and 90.0°), with a face of 6.084 × 5.813 Å at 90.0°. Energies are on a 3×3 k-mesh. Levels are on a 3×4 one with Γ, which can miss a band's edge, and so are HSE06's energies, as differences from r²SCAN+rVV10's. One-shot HSE06 is HSE06's energy and levels on r²SCAN+rVV10's orbitals, without self-consistency. There is no vibrational energy, substrate or electrode. The learned potential PET-MAD, with an electrostatic term of ours, relaxed 781 arrangements of a face on 2 cuts of the crystal, with the inside held, and then 46 whole films. It also relaxed 1 start made from the forms that like films take at another thickness or strain, in a smaller cell or in a like compound. With steps from PET-MAD, r²SCAN+rVV10 relaxed 5 structures, and this is the lowest that keeps the phase. The others ended +1.52, +1.95, +2.04 and +2.13 eV from it. No larger cell was searched, and no other phase unless this film or a like one fell into it. Its cations were cut only as they can be in the face's smallest cell. Every atom was free, with no symmetry. The other functionals' values are single points on that structure and on its crystal's. By our own marks, a film keeps its phase if at most a twentieth of its middle layers' bonds break, as few are new, and as vectors they lie within 0.35 Å of the crystal's on average. A bond that moves by over 1.2 Å counts as broken.", "known_errors": ["We have no measured energy for this sort of ending.", "The crystals' ionisation energies in HSE06, one-shot or self-consistent, against 9 from photoemission on oxides and GaN: 7% off on average (our mark is 10%), and 3 are too large in size; the changes between them are 71% off (mark 50%), and 24 of 27 go the right way. This missed our marks.", "A search with twice the effort, from another seed, found a lower form, by over 0.02 J/m², in 3 of 34 films with an ending or moved ions that keep their phase. The largest gain was 0.09 J/m², or 8% of their mean surface energy.", "The records give the forms so found, but a film with no such start may have missed as much.", "In PBEsol, Quantum ESPRESSO's energies for each area differ from VASP's by 1.1% on average, in 82 of our bare films.", "On average over the 11 of our bare Ga2O3 films that had both, one-shot HSE06 differs from self-consistent HSE06 by 0.3% in the energy for each area, +0.09 eV (+1.2%) in the ionisation energy and +0.02 eV (+0.5%) in the gap."], "thickness_at_the_crystal's_density_nm": 1.78, "r²SCAN+rVV10_phase": "Of the 52 bonds that its middle has as cut, it has broken 0, and it has made 0 new. As vectors they lie 0.02 Å from the crystal's. The coordination there is 4.9. So it keeps its phase.", "energies": {"about": "The film's energy over that of its crystal and the gases, for the area of its two faces, so it's their mean. The cell takes up 8 HF and gives off 4 H2O, as free molecules at 0 K.", "surface_energy_J_per_m2": {"r²SCAN+rVV10": -0.026, "r²SCAN": -0.199, "PBEsol": -0.074, "LDA": -0.079, "one-shot HSE06": -0.153}, "the_compound's_usual_phase": "β (C2/m)", "the_film's_energy_over_that_phase's_crystal_and_the_gases_meV_per_cation": {"r²SCAN+rVV10": -4.7, "r²SCAN": -36.6, "PBEsol": -13.6, "LDA": -14.5, "one-shot HSE06": -28.2}, "coverage": "5.65 × (O replaced by 2 F) per nm²", "energy_of_the_change_from_the_bare_film_eV": {"for": "each (O replaced by 2 F)", "r²SCAN+rVV10": -1.009, "r²SCAN": -0.963, "PBEsol": -0.733, "LDA": -0.941, "one-shot HSE06": -0.763, "methods_agree_on_the_sign": "yes"}}, "r²SCAN+rVV10_stress": {"about": "The film's stress beyond its crystal's, as the mean of its two faces. It's positive where a face would shrink, and x is along the cell's first axis.", "surface_stress_N_per_m": {"xx": 2.15, "yy": 1.0, "xy": 0.0}}, "levels_eV": {"the_top's_vacuum_over_the_bottom's": {"r²SCAN+rVV10": 0.0, "r²SCAN": 0.0, "PBEsol": 0.0, "LDA": 0.0}, "about_the_edges": "Against the vacuum beside each face. The film's own edges are its last filled and first empty levels, wherever in the film they lie. The crystal's edges are those of the bulk, placed by the mean potential at the middle layers' cations, so they leave out surface states and confinement.", "the_film's_own_edges": {"r²SCAN+rVV10": {"top": {"ionisation_energy": 7.94, "electron_affinity": 5.2}, "bottom": {"ionisation_energy": 7.94, "electron_affinity": 5.19}, "gap": 2.74}, "one-shot HSE06": {"top": {"ionisation_energy": 8.85, "electron_affinity": 4.87}, "bottom": {"ionisation_energy": 8.85, "electron_affinity": 4.87}, "gap": 3.98}}, "the_crystal's_edges": {"r²SCAN+rVV10": {"top": {"ionisation_energy": 8.36, "electron_affinity": 5.42}, "bottom": {"ionisation_energy": 8.36, "electron_affinity": 5.42}, "gap": 2.94}, "one-shot HSE06": {"top": {"ionisation_energy": 9.21, "electron_affinity": 5.09}, "bottom": {"ionisation_energy": 9.2, "electron_affinity": 5.09}, "gap": 4.12}}, "change_in_the_crystal's_ionisation_energy_from_the_bare_film_as_the_faces'_mean": {"r²SCAN+rVV10": 1.03, "one-shot HSE06": 1.02, "methods_agree_on_the_sign": "yes"}}, "r²SCAN+rVV10_structure": {"about": "Coordinations are Hoppe's effective ones, with their weighted bond lengths. An anion's charge is Bader's, with its hydrogens'. A face's anions are those down to 1.2 Å under its outer layer of cations.", "space_group_within_0.05_A": "P1", "its_cut_leaves_two_like_faces": true, "the_crystal": {"coordination": 4.9, "bond_A": 1.931, "bader_charge_e": 1.95, "anions": ["8 O on 3 cations at 1.89 Å, -1.30 e", "4 O on 4 cations at 2.01 Å, -1.31 e"]}, "layers_of_cations_from_the_top": {"coordination": [5.1, 4.8, 4.9, 4.9, 4.8, 5.1], "bond_A": [1.929, 1.926, 1.93, 1.93, 1.926, 1.929], "bader_charge_e": [2.01, 1.96, 1.95, 1.95, 1.96, 2.01]}, "spacings_between_them_A": [3.185, 2.968, 2.979, 2.968, 3.185], "their_changes_from_the_crystal's_percent": [7.0, -0.1, 0.1, -0.1, 7.0], "each_face's_anions_and_any_foreign_ones_inside": {"top": ["4 F on 2 cations at 1.95 Å, -0.75 e", "1 O on 2 cations at 1.78 Å, -1.20 e", "1 O on 3 cations at 1.89 Å, -1.28 e", "2 O on 4 cations at 2.00 Å, -1.31 e"], "bottom": ["4 F on 2 cations at 1.95 Å, -0.75 e", "1 O on 2 cations at 1.78 Å, -1.20 e", "1 O on 3 cations at 1.89 Å, -1.28 e", "2 O on 4 cations at 2.00 Å, -1.31 e"]}, "cell_A": [[6.084, 0.0, 0.0], [0.0, 5.813, 0.0], [0.0, 0.0, 31.9]], "fractional_positions": {"O": "0.0168 0.4851 0.7812; 0.7449 0.2147 0.7229; 0.7489 0.7643 0.7157; 0.2499 0.7849 0.7139; 0.9953 0.9759 0.6579; 0.5036 0.9732 0.6579; 0.9979 0.5189 0.6548; 0.5004 0.5189 0.6542; 0.2496 0.2372 0.5941; 0.7492 0.2380 0.5937; 0.2490 0.7539 0.5928; 0.7497 0.7537 0.5922; 0.4987 0.4715 0.5316; 0.9999 0.4711 0.5316; 0.4990 0.0200 0.5288; 0.9997 0.0200 0.5287; 0.2498 0.2224 0.4713; 0.7489 0.2230 0.4713; 0.7489 0.7714 0.4685; 0.2498 0.7715 0.4684; 0.9997 0.4886 0.4078; 0.4990 0.4886 0.4072; 0.9991 0.0044 0.4063; 0.4998 0.0052 0.4060; 0.7504 0.7234 0.3458; 0.2479 0.7234 0.3452; 0.7536 0.2691 0.3421; 0.2455 0.2663 0.3421; 0.5000 0.4572 0.2861; 0.9990 0.4778 0.2843; 0.9951 0.0275 0.2771; 0.2668 0.7570 0.2188", "F": "0.4546 0.9209 0.7782; 0.0335 0.9508 0.7764; 0.4953 0.4901 0.7759; 0.2532 0.2199 0.7168; 0.5035 0.0222 0.2833; 0.7453 0.7520 0.2241; 0.2837 0.2911 0.2236; 0.7047 0.3212 0.2218", "Ga": "0.2351 0.6794 0.7699; 0.7749 0.4979 0.7495; 0.5039 0.0049 0.7199; 0.9935 0.0149 0.7191; 0.2497 0.7212 0.6538; 0.7488 0.7265 0.6529; 0.5001 0.2432 0.6263; 0.9988 0.2451 0.6260; 0.4987 0.7470 0.5600; 0.0000 0.7470 0.5598; 0.2496 0.2624 0.5336; 0.7491 0.2638 0.5334; 0.9994 0.9793 0.4666; 0.4994 0.9801 0.4665; 0.2501 0.4955 0.4402; 0.7487 0.4961 0.4400; 0.2488 0.9971 0.3741; 0.7501 0.9991 0.3737; 0.9988 0.5156 0.3471; 0.4997 0.5212 0.3462; 0.2437 0.2271 0.2809; 0.7541 0.2374 0.2801; 0.0249 0.7443 0.2505; 0.4851 0.5626 0.2301"}}, "notes_on_the_results": {"doubts": ["The bare film that its change counts from lies on another cut of the crystal, so that change includes rearranging the film from one cut to the other."]}, "run_times": ["a search of the faces with the learned potential PET-MAD, 6 runs (30 to 64 atoms): 102 to 275 s each on 16 vCPUs (AMD EPYC, Intel Xeon).", "relaxations with the learned potential PET-MAD, 3 runs (30 to 64 atoms): 19 to 34 s each on 8 vCPUs (AMD EPYC, Intel Xeon).", "a film's PBEsol single point in Quantum ESPRESSO (30 atoms): 456 s on 16 vCPUs (AMD EPYC).", "a crystal's PBEsol single point in Quantum ESPRESSO (10 atoms): 83 s on 8 vCPUs (AMD EPYC)."]}